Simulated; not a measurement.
{"series": "on α-cristobalite SiO₂(101) with 4.9 single silanols per nm²: first M(C₅H₅)(NMe₂)₃ binds at O–H and loses NMe₂ as HNMe₂; and in this step the grafted group's NMe₂ gives a hydrogen to the central atom and leaves", "what_changes": "the central atom M", "about": "These values are gathered from the members' own records, and the series may have further members that aren't given here. A pair of members is compared in the methods that have both. The methods disagree on it if two put it in opposite orders, each by more than any stated margin, and it's otherwise too close to tell if one is within that margin. Signs are counted likewise. A percentage is null where the mean size is within the margin. Agreement between methods doesn't show that they're right.", "quantities": [{"quantity": "the barrier from the lowest earlier minimum on the surface to the saddle, in eV", "methods_and_checks": [{"for": ["Hf"], "about": "Plane-wave PAW DFT on slabs in the DFT code, with no zero-point terms. A learned potential proposed the structures, r²SCAN+rVV10 converged them, and any other method is a single point on those. This sort of step hasn't been checked against measurements. Where 17 of our saddles' energies from the gas were set against experiments, mostly for small molecules on silicon and metals, r²SCAN+rVV10 was off by 0.38 eV on average (70% of their mean size), and too low in 16. On the same structures the error was 0.30 eV (55%) in rev-vdW-DF2, 0.28 eV (51%) in RPBE. RPBE has no dispersion term, so can put a state that dispersion binds, as it does a large adsorbed molecule, far too high. The methods' agreement is therefore also counted without it."}, {"for": ["Zr"], "about": "Plane-wave PAW DFT on slabs in the DFT code, with no zero-point terms. A learned potential proposed the structures, r²SCAN+rVV10 converged them, and any other method is a single point on those. This sort of step hasn't been checked against measurements. Where 17 of our saddles' energies from the gas were set against experiments, mostly for small molecules on silicon and metals, r²SCAN+rVV10 was off by 0.38 eV on average (70% of their mean size), and too low in 16. On the same structures the error was 0.30 eV (55%) in rev-vdW-DF2, 0.28 eV (51%) in RPBE. RPBE has no dispersion term, so can put a state that dispersion binds, as it does a large adsorbed molecule, far too high. The methods' agreement is therefore also counted without it. A value “on a cluster” is a hybrid's on the slab, corrected to the named method on a cluster that is cut from it, and so isn't independent of that hybrid's."}], "members": [{"member": "Hf", "note": "Its own record lists a doubt.", "r²SCAN+rVV10": 2.11, "HSE06-D3(BJ)": 2.17, "rev-vdW-DF2": 1.99, "RPBE": 2.03, "ωB97M-V": 2.16}, {"member": "Zr", "r²SCAN+rVV10": 2.01, "CCSD(T) on a cluster": 2.02, "HSE06-D3(BJ)": 2.05, "rev-vdW-DF2": 1.9, "RPBE": 1.9, "ωB97M-V": 2.0}], "agreement": {"margin": 0.03, "all methods but RPBE and CCSD(T) on a cluster": {"on_each_member's_sign": {"agree": 2, "disagree": 0}, "on_each_pair's_order": {"agree": 1, "disagree": 0}}, "all methods": {"on_each_member's_sign": {"agree": 2, "disagree": 0}, "on_each_pair's_order": {"agree": 1, "disagree": 0}}, "HSE06-D3(BJ) against r²SCAN+rVV10": {"on_each_member's_sign": {"agree": 2, "disagree": 0}, "on_each_pair's_order": {"agree": 1, "disagree": 0}, "mean_difference": 0.05, "mean_absolute_difference_as_percent_of_the_mean_size": 2.4, "mean_absolute_difference_in_changes_between_members_as_percent_of_their_mean_size": 20.0}, "rev-vdW-DF2 against r²SCAN+rVV10": {"on_each_member's_sign": {"agree": 2, "disagree": 0}, "on_each_pair's_order": {"agree": 1, "disagree": 0}, "mean_difference": -0.115, "mean_absolute_difference_as_percent_of_the_mean_size": 5.6, "mean_absolute_difference_in_changes_between_members_as_percent_of_their_mean_size": 10.0}, "ωB97M-V against r²SCAN+rVV10": {"on_each_member's_sign": {"agree": 2, "disagree": 0}, "on_each_pair's_order": {"agree": 1, "disagree": 0}, "mean_difference": 0.02, "mean_absolute_difference_as_percent_of_the_mean_size": 1.5, "mean_absolute_difference_in_changes_between_members_as_percent_of_their_mean_size": 60.0}, "RPBE against r²SCAN+rVV10": {"on_each_member's_sign": {"agree": 2, "disagree": 0}, "on_each_pair's_order": {"agree": 1, "disagree": 0}, "mean_difference": -0.095, "mean_absolute_difference_as_percent_of_the_mean_size": 4.6, "mean_absolute_difference_in_changes_between_members_as_percent_of_their_mean_size": 30.0}}}, {"quantity": "the largest rise on the whole way from the reactants to the products, any desorption included, in eV", "methods_and_checks": [{"for": ["Hf"], "about": "Plane-wave PAW DFT on slabs in the DFT code, with no zero-point terms. A learned potential proposed the structures, r²SCAN+rVV10 converged them, and any other method is a single point on those. This sort of step hasn't been checked against measurements. Where 17 of our saddles' energies from the gas were set against experiments, mostly for small molecules on silicon and metals, r²SCAN+rVV10 was off by 0.38 eV on average (70% of their mean size), and too low in 16. On the same structures the error was 0.30 eV (55%) in rev-vdW-DF2, 0.28 eV (51%) in RPBE. RPBE has no dispersion term, so can put a state that dispersion binds, as it does a large adsorbed molecule, far too high. The methods' agreement is therefore also counted without it."}, {"for": ["Zr"], "about": "Plane-wave PAW DFT on slabs in the DFT code, with no zero-point terms. A learned potential proposed the structures, r²SCAN+rVV10 converged them, and any other method is a single point on those. This sort of step hasn't been checked against measurements. Where 17 of our saddles' energies from the gas were set against experiments, mostly for small molecules on silicon and metals, r²SCAN+rVV10 was off by 0.38 eV on average (70% of their mean size), and too low in 16. On the same structures the error was 0.30 eV (55%) in rev-vdW-DF2, 0.28 eV (51%) in RPBE. RPBE has no dispersion term, so can put a state that dispersion binds, as it does a large adsorbed molecule, far too high. The methods' agreement is therefore also counted without it. A value “on a cluster” is a hybrid's on the slab, corrected to the named method on a cluster that is cut from it, and so isn't independent of that hybrid's."}], "members": [{"member": "Hf", "note": "Its own record lists a doubt.", "r²SCAN+rVV10": 2.43, "HSE06-D3(BJ)": 2.37, "rev-vdW-DF2": 2.25, "RPBE": 2.03, "ωB97M-V": 2.29}, {"member": "Zr", "r²SCAN+rVV10": 2.45, "CCSD(T) on a cluster": 2.33, "HSE06-D3(BJ)": 2.4, "rev-vdW-DF2": 2.29, "RPBE": 1.9, "ωB97M-V": 2.3}], "agreement": {"margin": 0.03, "all methods but RPBE and CCSD(T) on a cluster": {"on_each_member's_sign": {"agree": 2, "disagree": 0}, "on_each_pair's_order": {"agree": 0, "disagree": 0, "too_close_to_tell": 1}}, "all methods": {"on_each_member's_sign": {"agree": 2, "disagree": 0}, "on_each_pair's_order": {"agree": 0, "disagree": 1}}, "HSE06-D3(BJ) against r²SCAN+rVV10": {"on_each_member's_sign": {"agree": 2, "disagree": 0}, "on_each_pair's_order": {"agree": 0, "disagree": 0, "too_close_to_tell": 1}, "mean_difference": -0.055, "mean_absolute_difference_as_percent_of_the_mean_size": 2.3, "mean_absolute_difference_in_changes_between_members_as_percent_of_their_mean_size": null}, "rev-vdW-DF2 against r²SCAN+rVV10": {"on_each_member's_sign": {"agree": 2, "disagree": 0}, "on_each_pair's_order": {"agree": 0, "disagree": 0, "too_close_to_tell": 1}, "mean_difference": -0.17, "mean_absolute_difference_as_percent_of_the_mean_size": 7.0, "mean_absolute_difference_in_changes_between_members_as_percent_of_their_mean_size": null}, "ωB97M-V against r²SCAN+rVV10": {"on_each_member's_sign": {"agree": 2, "disagree": 0}, "on_each_pair's_order": {"agree": 0, "disagree": 0, "too_close_to_tell": 1}, "mean_difference": -0.145, "mean_absolute_difference_as_percent_of_the_mean_size": 5.9, "mean_absolute_difference_in_changes_between_members_as_percent_of_their_mean_size": null}, "RPBE against r²SCAN+rVV10": {"on_each_member's_sign": {"agree": 2, "disagree": 0}, "on_each_pair's_order": {"agree": 0, "disagree": 0, "too_close_to_tell": 1}, "mean_difference": -0.475, "mean_absolute_difference_as_percent_of_the_mean_size": 19.5, "mean_absolute_difference_in_changes_between_members_as_percent_of_their_mean_size": null}}}, {"quantity": "the reaction energy, in eV", "methods_and_checks": [{"for": ["Hf"], "about": "Plane-wave PAW DFT on slabs in the DFT code, with no zero-point terms. A learned potential proposed the structures, r²SCAN+rVV10 converged them, and any other method is a single point on those. This sort of step hasn't been checked against measurements. Where 17 of our saddles' energies from the gas were set against experiments, mostly for small molecules on silicon and metals, r²SCAN+rVV10 was off by 0.38 eV on average (70% of their mean size), and too low in 16. On the same structures the error was 0.30 eV (55%) in rev-vdW-DF2, 0.28 eV (51%) in RPBE. RPBE has no dispersion term, so can put a state that dispersion binds, as it does a large adsorbed molecule, far too high. The methods' agreement is therefore also counted without it."}, {"for": ["Zr"], "about": "Plane-wave PAW DFT on slabs in the DFT code, with no zero-point terms. A learned potential proposed the structures, r²SCAN+rVV10 converged them, and any other method is a single point on those. This sort of step hasn't been checked against measurements. Where 17 of our saddles' energies from the gas were set against experiments, mostly for small molecules on silicon and metals, r²SCAN+rVV10 was off by 0.38 eV on average (70% of their mean size), and too low in 16. On the same structures the error was 0.30 eV (55%) in rev-vdW-DF2, 0.28 eV (51%) in RPBE. RPBE has no dispersion term, so can put a state that dispersion binds, as it does a large adsorbed molecule, far too high. The methods' agreement is therefore also counted without it. A value “on a cluster” is a hybrid's on the slab, corrected to the named method on a cluster that is cut from it, and so isn't independent of that hybrid's."}], "members": [{"member": "Hf", "note": "Its own record lists a doubt.", "r²SCAN+rVV10": 2.38, "HSE06-D3(BJ)": 2.33, "rev-vdW-DF2": 2.2, "RPBE": 1.4, "ωB97M-V": 2.26}, {"member": "Zr", "r²SCAN+rVV10": 2.35, "HSE06-D3(BJ)": 2.3, "rev-vdW-DF2": 2.17, "RPBE": 1.43, "ωB97M-V": 2.24}], "agreement": {"margin": 0.03, "all methods but RPBE": {"on_each_member's_sign": {"agree": 2, "disagree": 0}, "on_each_pair's_order": {"agree": 0, "disagree": 0, "too_close_to_tell": 1}}, "all methods": {"on_each_member's_sign": {"agree": 2, "disagree": 0}, "on_each_pair's_order": {"agree": 0, "disagree": 0, "too_close_to_tell": 1}}, "HSE06-D3(BJ) against r²SCAN+rVV10": {"on_each_member's_sign": {"agree": 2, "disagree": 0}, "on_each_pair's_order": {"agree": 0, "disagree": 0, "too_close_to_tell": 1}, "mean_difference": -0.05, "mean_absolute_difference_as_percent_of_the_mean_size": 2.1, "mean_absolute_difference_in_changes_between_members_as_percent_of_their_mean_size": null}, "rev-vdW-DF2 against r²SCAN+rVV10": {"on_each_member's_sign": {"agree": 2, "disagree": 0}, "on_each_pair's_order": {"agree": 0, "disagree": 0, "too_close_to_tell": 1}, "mean_difference": -0.18, "mean_absolute_difference_as_percent_of_the_mean_size": 7.6, "mean_absolute_difference_in_changes_between_members_as_percent_of_their_mean_size": null}, "ωB97M-V against r²SCAN+rVV10": {"on_each_member's_sign": {"agree": 2, "disagree": 0}, "on_each_pair's_order": {"agree": 0, "disagree": 0, "too_close_to_tell": 1}, "mean_difference": -0.115, "mean_absolute_difference_as_percent_of_the_mean_size": 4.9, "mean_absolute_difference_in_changes_between_members_as_percent_of_their_mean_size": null}, "RPBE against r²SCAN+rVV10": {"on_each_member's_sign": {"agree": 2, "disagree": 0}, "on_each_pair's_order": {"agree": 0, "disagree": 0, "too_close_to_tell": 1}, "mean_difference": -0.95, "mean_absolute_difference_as_percent_of_the_mean_size": 40.2, "mean_absolute_difference_in_changes_between_members_as_percent_of_their_mean_size": null}}}]}